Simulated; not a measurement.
{"formula": "C16H20Mo6N6NiO22", "space_group": "P-1", "property": "magnetic ordering temperature, exchange couplings and magnons", "method": {"name": "r²SCAN+rVV10 fit to collinear orders' energies, with a classical Monte Carlo", "program": "The DFT code and UppASD 6.0.2", "known_error": "On insulators in our tests, it came within a quarter of the measured ordering temperature for 8 of 17, and was mostly too high."}, "notes": ["These values belong to the calculated collinear order, which may well not be the real one, and another order would have others.", "The couplings are from the energies of collinear orders, with the relaxed crystal held. 12 runs were made, in cells of up to 142 atoms. The k-meshes have 8 to 9 points.", "The remaining notes are on the crystal's structure and ground state.", "Without a U, the gap in r²SCAN+rVV10 of a compound with moments on an open d shell can be several times too narrow.", "r²SCAN+rVV10 can choose the wrong magnetic order, or give one to a crystal that really has none."], "caution": "Some of these results are doubtful; see the notes after them.", "values": {"curie_temperature_K": null}, "structure": {"cell": {"a": 7.587, "b": 9.98, "c": 10.131, "alpha": 106.48, "beta": 92.34, "gamma": 99.36}, "sites": [["Ni", "1a", 0, 0, 0], ["Mo", "2i", -0.0041, 0.0952, 0.3793], ["Mo", "2i", 0.3049, 0.1949, 0.6426], ["Mo", "2i", 0.5059, 0.9257, 0.6427], ["C", "2i", 0.1597, 0.725, 0.8866], ["C", "2i", 0.1673, 0.6089, 0.3016], ["C", "2i", 0.1832, 0.6451, 0.0681], ["C", "2i", 0.2189, 0.6181, 0.9302], ["C", "2i", 0.2143, 0.5388, 0.3927], ["C", "2i", 0.2225, 0.5723, 0.1677], ["C", "2i", 0.3217, 0.4628, 0.1305], ["C", "2i", 0.368, 0.3984, 0.2266], ["O", "2i", -0.0013, 0.7279, 0.5901], ["O", "2i", 0.0077, 0.0325, 0.2014], ["O", "2i", 0.047, 0.1256, 0.5974], ["O", "2i", 0.2541, 0.9598, 0.6194], ["O", "2i", 0.2578, 0.088, 0.4086], ["O", "2i", 0.2603, 0.1055, 0.0199], ["O", "2i", 0.3181, 0.2372, 0.8203], ["O", "2i", 0.3338, 0.3545, 0.6057], ["O", "2i", 0.4251, 0.7515, 0.6283], ["O", "2i", 0.451, 0.9935, 0.1829], ["O", "2i", 0.4805, 0.8732, 0.4055], ["N", "2i", 0.0912, 0.8121, 0.9895], ["N", "2i", 0.1049, 0.7616, 0.0979], ["N", "2i", 0.3147, 0.438, 0.3542], ["H", "2i", 0.0662, 0.816, 0.1896], ["H", "2i", 0.0893, 0.6918, 0.3369], ["H", "2i", 0.1622, 0.742, 0.7863], ["H", "2i", 0.1757, 0.5616, 0.4968], ["H", "2i", 0.2762, 0.5314, 0.8689], ["H", "2i", 0.2999, 0.1364, 0.9407], ["H", "2i", 0.3471, 0.0547, 0.0483], ["H", "2i", 0.3485, 0.3896, 0.4261], ["H", "2i", 0.3625, 0.4263, 0.0272], ["H", "2i", 0.4475, 0.3158, 0.2063]], "relaxed_in": "r²SCAN+rVV10", "starting_structure": "a measured one from the Crystallography Open Database"}, "ground_state": {"method": "r²SCAN+rVV10", "program": "dft", "energy_above_hull_meV_per_atom": 152, "magnetic_order": "ferromagnetic", "kind_of_order_is_decided_in_this_method": false}, "notes_on_the_results": {"notes": ["They are fitted to E = −Σ J e·e over pairs of unit vectors, so a positive J favours parallel spins. There are 3 couplings, out to 10.1 Å, which take in those of longer bonds. The fit misses the energies by 0.00 meV per spin, where those energies span 0.02 meV per spin. The spins are Ni 2.0 μB, by the orders' net moments.", "No coupling reaches 0.01 meV, so its spins are as good as free, and there are no values.", "The fit has strong couplings of opposite signs at about 10.0 Å. They may stand in for a longer bond that it lacks, in which case its ordering temperature and magnons may be far off.", "The remaining notes are on the crystal's structure and ground state.", "The magnetic order is undecided, since the lowest states are too close to rank with confidence. The spins lie 7.6 Å or more apart and hardly couple, so they would be paramagnetic at all but the lowest temperatures."]}, "run_times": {"this_property": ["r²SCAN+rVV10 single point, 12 runs (142 atoms, spin-polarised): from 24 s to 45 s (both of those: 8 k-points) on 16 vCPUs (AMD EPYC), summing to 6.4 min."]}}